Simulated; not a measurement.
{"formula": "Zr2Cu5Zn12", "space_group": "R-3m", "property": "optical response and colour of a metal", "method": {"name": "r²SCAN", "program": "dft", "known_error": "In our tests on 21 metals, its reflectance near 633 nm missed the measured one by 4 percentage points in the median, but by 19 to 28 in copper, TiN and AuAl₂, and in an earlier test by 38 in VN."}, "notes": ["The spectrum is that of independent particles, without local fields or spin–orbit coupling. The free electrons' damping isn't calculated, but taken as 0.1 eV. The transitions between bands are smeared by 0.1 eV, and their lifetimes, which would smooth peaks and dips, are left out.", "A reflectance is a flat surface's at normal incidence, and the colour is that of its mirror reflection in daylight. They and ε are means over polarisations. The film is free-standing and has that mean ε, and the sunlight is AM1.5G. The sphere is far smaller than the wavelength, and a value for a range is a mean over photon energy. The dip is the lowest clear local minimum from 390 to 750 nm, and its place is only rough.", "r²SCAN puts the filled d bands of Cu too high, so any transitions from them begin too low, in a true metal by some tenths of an eV.", "The lowest plasmon is taken as the first energy at which ε₁ rises through zero with an ε₂ under 2, or under 5 if that zero is sharp. The strongest peak of energy loss can lie far higher. Over 8 eV ε₁ often grazes zero, so the plasmon can be many eV wide, and another zero could have counted. Its energy hasn't been tested against measurement."], "values": {"unscreened_plasma_energy_of_free_electrons_eV": 3.61, "least_unscreened_plasma_energy_over_polarisations_eV": 3.43, "polarisation_of_plasmon_and_onset": "along c", "lowest_plasmon_eV": 13.71, "interband_onset_eV": null, "reflectance_percent": {"450 nm": 41, "550 nm": 53, "633 nm": 59, "650 nm": 61}, "permittivity_at_633_nm": {"ε1": -6.5, "ε2": 15}, "dip_in_reflectance": {"wavelength_nm": 400, "reflectance_percent": 40}, "interband_ε2": {"0.5 eV": 134, "0.75 eV": 73, "1 eV": 45, "1.25 eV": 29, "1.5 eV": 20, "2 eV": 15, "3 eV": 12, "5 eV": 7.7}, "plasmonic_quality_−ε1/ε2_at_633_nm": 0.43, "colour_CIELAB": {"L*": 78, "a*": 1, "b*": 12, "C*": 12}, "sunlight_absorbed_by_an_opaque_piece_percent": 36, "daylight_through_a_10_nm_film_percent": 31, "width_of_hyperbolic_range_eV": 0.0, "absorption_of_a_small_sphere_in_water_um2_per_um3": {"400 to 700 nm": 19, "700 to 1350 nm": 4.7}, "mean_interband_ε2_from_800_to_2500_nm": 53}, "structure": {"cell": {"a": 8.561, "c": 12.624}, "sites": [["Zr", "6c", 0, 0, 0.3321], ["Cu", "6c", 0, 0, 0.1018], ["Cu", "9d", 0.5, 0, 0.5], ["Zn", "18f", 0.2943, 0, 0], ["Zn", "18h", 0.1662, 0.8338, 0.4839]], "relaxed_in": "r²SCAN", "starting_structure": "a calculated one from the Alexandria database"}, "ground_state": {"method": "r²SCAN", "program": "dft", "energy_above_hull_meV_per_atom": 13, "magnetic_order": "none"}, "notes_on_the_results": {"notes": ["The free electrons' plasma energy is 3.61 eV (3.4 across c and 3.9 along c). The plasmon is given for light polarised along c, where the crystal conducts best. That polarisation's ε₁ first rises through zero at 2.50 eV, but with an ε₂ of 11 that is too damped to count as a plasmon. The lowest zero that is sharp, or has little loss, is the plasmon at 13.71 eV.", "Up to 8 eV, the mean ε₂ of the transitions between bands has a local peak of 19 at 3.7 eV. For light polarised along c, the ε₂ of the transitions between bands is already over 1 at 0.3 eV, the lowest energy that is looked at, so no onset is given. A clear window, in which it stays under 1 just above the plasmon, is looked for only where the plasmon lies under 5 eV.", "Between 0.5 and 5 eV, a small sphere of it in water absorbs with its most prominent peak at 2.60 eV, where its cross-section for each volume is 24 μm² per μm³ and ε is −1.2 + 11i for the polarisation that absorbs most. By 5 eV that cross-section has risen further, to 61. The sphere's plasmon needs ε₁ near −3.5 and a small ε₂.", "From 3.57 eV to 3.80 eV, ε₁ is negative for one polarisation and positive for another, and that is the widest of several such stretches. But to count as hyperbolic it has to be larger in size than ε₂ in both, and no such range is 0.05 eV wide. Within that stretch it comes nearest at 3.64 eV, where ε is 2.0 + 19i across c and −2.1 + 20i along c."]}, "run_times": {"this_property": ["r²SCAN single point with independent-particle optics (19 atoms, 256 k-points, 226 bands, k·p interpolation between the k-points): 4.3 min on 4 vCPUs (AMD EPYC)."]}}